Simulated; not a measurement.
{"step": "MoN(CO)3* → Mo(CO)3* + N*", "face": "β-Mo₂N(001)", "about": "Part of a network of reactions for the thermal atomic layer deposition of Mo2N on itself. The slab was cut from the crystal at rev-vdW-DF2's lattice (a = 4.244, c = 7.987 Å), and is 10.3 Å thick, with its lowest 67% of atoms held and Mo and N outermost. In rev-vdW-DF2 it had the lowest surface energy of 12 endings with the film's own formula, of 8 low-index faces that aren't polar, each in its smallest cell. In rev-vdW-DF2's tests of this slab with Cl, CO and an adatom, a finer k-mesh than the energies' moved an energy of adsorption by up to 0.03 eV (1.3%), a wider cell (where the site was the same) by 0.01 eV (0.4%), and more held layers by 0.01 eV (0.6%), where the percentages are of those energies' mean size. In rev-vdW-DF2 3.5% of the bulk crystal's phonon modes are imaginary, down to 125i cm⁻¹, so it may distort, though this slab didn't. By that functional's static energies this ending would take up more N wherever the film is stable, so a lone fragment here binds to a face that would probably be partly covered. Vibrations are taken on a rigid slab, so by the reduced mass the stretch of a bond to one of its N, other than H's, can be a quarter or more too low. The film is taken to be this form of the crystal, though it may grow in another, or be amorphous.", "method": "Plane-wave PAW DFT in our DFT code. rev-vdW-DF2 made the structures and vibrations, from starts that learned potentials proposed, and r²SCAN+rVV10, optB88-vdW and RPBE are single points on those structures. optB88-vdW is close kin to rev-vdW-DF2, so their agreement shows little, and RPBE has no dispersion, so it binds large fragments too weakly. A star marks what is adsorbed. Each fragment is alone in its cell on a clean face, where a film that grows is crowded and rough. Energies are electronic, with no zero-point energy unless they say so. The slab is Mo72N36, with its lowest 72 atoms held, in a cell of 1.08 nm² by 27.5 Å, with a dipole correction. Its k-mesh is 2×2 shifted for structures and 3×3 shifted for energies, which are extrapolated from a Gaussian smearing of 0.2 eV. Each energy had a search for lower electronic states. rev-vdW-DF2's also tested for a magnet, and the other methods have spin only where it found one. Wavenumbers are with the slab held still, so by the reduced mass the stretch of a bond to one of its atoms is too low, by up to about half where that atom is much the lighter. Reactants and products are each at their lowest found, and apart, from runs that aren't among those timed here. Atoms count as bonded within 1.22 times the sum of their covalent radii plus 0.1 Å, and hollows of different stacking aren't told apart.", "search": "The learned potential PET-MAD began 18 scans and 40 guesses with the bonds half made, and refined the lowest, which it also tried at 24 other places. Another learned potential climbed from 32 copies of the lowest tops. DFT tried 4 of the lowest paths, and a lower one may exist. Moves between sites and conformers are taken to be faster than the step. One calculator jumped between all these structures, which is the likely cause of any warning on its trajectory's energy.", "known_errors": ["Against 15 barriers of small molecules on Ru, Rh, Ir and NiAl, derived from measurements (three are those of functionals that match molecular beams, one of them RPBE), the mean absolute error was 0.41 eV (46% of the mean size) in rev-vdW-DF2, 0.50 (55%) in r²SCAN+rVV10, 0.35 (39%) in optB88-vdW and 0.16 (18%) in RPBE. On average rev-vdW-DF2 put the 7 from the gas 0.56 eV (77%) too low, the 5 splittings on the surface 0.29 eV (31%) too low and the 3 recombinations 0.28 eV (22%) too high. In rev-vdW-DF2, 29 differences between them of over 0.2 eV (0.87 on average) were 58% off, and 86% had the right sign. So rev-vdW-DF2 missed our pass mark (0.2 eV and 25%, with differences under 50% off and 85% right in sign). RPBE met it. Trends between faces are barely tested. No measured case had a halogen, a precursor or a large ligand, or was on Mo or a silicide.", "In all 26 whole reactions that were checked against tabulated enthalpies (of metal halides, carbonyls and RuO₄), all four methods put the way from the gaseous precursor to the film too far uphill, by a mean 1.6 to 1.9 eV a molecule (47% to 57% of the mean size). Their spread doesn't show this error, and how it's shared among the steps is unknown.", "A random 162 steps were searched again on PET-MAD alone, about three times as hard and from another seed. In rev-vdW-DF2 its top was over 0.1 eV lower (about 14% of a typical barrier) in 24, and that much higher in 11. Only 10 of the lower ones were converged saddles that lead to the products, and those were at most 0.5 eV lower.", "As a test of the program alone, VASP made r²SCAN+rVV10 single points on the same structures for 1099 steps of smaller fragments without spin. Its barriers differed from our DFT code's by a mean 0.004 eV (0.6% of their mean size), and by at most 0.03."], "outcome": "The top is a saddle that was converged on DFT's forces, with a negative curvature along its mode. DFT relaxations from its two sides gave the structures before and after it. Those could stop at 0.05 eV/Å, so either may be a shelf and no true minimum.", "top_above_the_reactants_eV": {"rev-vdW-DF2": 0.45, "r²SCAN+rVV10": 0.43, "optB88-vdW": 0.46, "RPBE": 0.4, "range": "0.06 eV, 14% of their mean size (0.03 eV without RPBE)"}, "rates": {"about": "By transition-state theory, at kT/h over the highest in free energy of the top and the two sides, with no tunnelling, diffusion or count of equivalent paths. Where two fragments meet, a constant is per site, and is to be multiplied by both coverages. The adsorbate's atoms vibrate harmonically on a rigid slab, with imaginary modes and those under 50 cm⁻¹ raised to that, which understates the entropy of what is loosely bound.", "°C": [200, 300, 400], "forward": {"rev-vdW-DF2_zero_point_change_to_the_top_eV": 0.0, "rev-vdW-DF2_prefactor_over_the_top_at_300_°C_per_s": "1.6e+13", "log10_rate_constant_per_s": {"rev-vdW-DF2": [8.4, 9.3, 9.9], "r²SCAN+rVV10": [8.6, 9.4, 10.0], "optB88-vdW": [8.3, 9.2, 9.8], "RPBE": [8.9, 9.7, 10.2], "range": [0.6, 0.5, 0.4], "range_without_RPBE": [0.3, 0.2, 0.2]}}}, "in_rev-vdW-DF2": {"apart": {"MoN(CO)3*": "Mo to 4 Mo and 1 N; C to 2 Mo (×2); O to 2 Mo (×2); N to 1 Mo", "Mo(CO)3*": "Mo to 2 Mo and 1 N; C to 4 Mo; O to 1 Mo (×3); C to 2 Mo", "N*": "N to 4 Mo"}, "along_the_path": {"before": {"eV_against_the_top_on_the_structures_mesh": -0.19, "parting_Mo1–N8_Å": 2.12, "bonded": "Mo to 4 Mo and 1 N; C to 2 Mo; O to 2 Mo; C to 1 Mo; O to 1 Mo; N to 2 Mo"}, "top": {"eV_against_the_top_on_the_structures_mesh": 0.0, "parting_Mo1–N8_Å": 2.7, "bonded": "Mo to 4 Mo and 1 N; C to 2 Mo; O to 2 Mo; C to 1 Mo; O to 1 Mo; N to 2 Mo"}, "after": {"eV_against_the_top_on_the_structures_mesh": -0.36, "parting_Mo1–N8_Å": 3.86, "bonded": "Mo to 3 Mo and 1 N; C to 2 Mo; O to 2 Mo; C to 1 Mo; O to 1 Mo; N to 4 Mo"}}, "at_the_top": {"bonds_to_the_slab_Å": {"Mo1–N(s)": [2.15], "Mo1–Mo(s)": [2.63, 2.92, 3.09, 3.32], "C2–Mo(s)": [2.12, 2.29], "O3–Mo(s)": [2.19, 2.34], "C6–Mo(s)": [2.59], "O7–Mo(s)": [2.25], "N8–Mo(s)": [1.89, 2.05]}, "own_bonds_Å": {"Mo1–C2": 2.13, "C2–O3": 1.34, "Mo1–C4": 2.02, "C4–O5": 1.16, "Mo1–C6": 1.91, "C6–O7": 1.24}, "bader_charge_e": -2.25, "bader_charges_e": {"Mo1": 1.21, "C2": -0.11, "O3": -1.1, "C4": 0.79, "O5": -1.1, "C6": 0.38, "O7": -1.19, "N8": -1.13}, "work_function_eV": {"clean": 4.15, "with_it": 5.04}, "d_band_centre_of_the_bonded_atoms_when_clean_eV": -0.31, "largest_move_of_a_slab_atom_Å": 0.38, "wavenumbers_cm-1": "88i 48 52 93 121 144 181 235 251 283 373 379 394 400 419 434 471 485 547 550 590 1045 1496 1963", "structure_Å": "Mo1 0.00 0.00 1.68; C2 1.97 0.57 1.11; O3 3.29 0.46 1.33; C4 0.40 -0.18 3.65; O5 0.69 -0.34 4.76; C6 0.11 -1.90 1.68; O7 0.31 -3.12 1.70; N8 -2.53 0.67 0.99; Mo(s) -1.88 1.95 -0.24; Mo(s) 1.21 -0.93 -0.45; N(s) -0.31 0.55 -0.38; Mo(s) -2.04 -0.94 -0.18; Mo(s) 1.29 2.05 -0.24; Mo(s) 4.13 1.94 -0.27; Mo(s) 4.04 -0.88 -0.24; Mo(s) 1.11 -3.90 -0.24"}}, "notes_on_the_results": {"doubts": ["Mo(CO)3* has a ligand that touches its Mo only by another atom than the usual C, which is 2.81 Å away."]}, "run_times": ["a search for a fragment's poses with the learned potential PET-MAD (116 atoms): 1,933 s on 16 vCPUs (Intel Xeon).", "a search for a step's saddles with the learned potential PET-MAD (116 atoms): 3,528 s on 16 vCPUs (Intel Xeon).", "rev-vdW-DF2 search for a saddle and its ends in our DFT code, with the learned potential PET-MAD choosing the steps, 2 runs (116 atoms): 1,509 to 2,026 s each on 16 vCPUs (AMD EPYC, Intel Xeon).", "rev-vdW-DF2 relaxation of a slab in our DFT code (108 atoms): 56 s on 16 vCPUs (AMD EPYC).", "rev-vdW-DF2 single point on a slab in our DFT code, with a search for lower electronic states, 3 runs (108 to 116 atoms): 31 to 1,487 s each on 16 vCPUs (AMD EPYC, Intel Xeon).", "r²SCAN+rVV10 single point on a slab in our DFT code, with a search for lower electronic states, 2 runs (108 to 116 atoms): 227 to 478 s each on 16 vCPUs (AMD EPYC, Intel Xeon).", "optB88-vdW single point on a slab in our DFT code, with a search for lower electronic states, 2 runs (108 to 116 atoms): 95 to 281 s each on 16 vCPUs (Intel Xeon).", "RPBE single point on a slab in our DFT code, with a search for lower electronic states, 2 runs (108 to 116 atoms): 122 to 231 s each on 16 vCPUs (Intel Xeon).", "searches for saddles and their ends with a learned potential, and not DFT (116 atoms): 26 s on one shared H100.", "rev-vdW-DF2 force constants of an adsorbate by finite differences in our DFT code, 2 runs (116 atoms): 729 to 886 s each on 16 vCPUs (Intel Xeon)."]}